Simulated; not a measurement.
{"formula": "Sr2ZrNbO6", "space_group": "P4/mmm", "property": "electric field gradients and quadrupole couplings", "method": {"name": "r²SCAN", "program": "dft", "known_error": "In our tests on 74 crystals, none a known magnet or with a U, 83 quadrupole couplings lay typically 10% from the measured ones, but small ones can be far off, and in four salts with nearly degenerate d orbitals Fe's Mössbauer splittings were mostly 1.6 to 3 times too large."}, "notes": ["The gradients are for atoms at rest. Vzz is the tensor's principal value of largest size. A coupling is the size of eQVzz/h, for the isotope's tabulated quadrupole moment Q (Stone, IAEA, INDC(NDS)-0833, 2021). A site's number counts its element's sites in the structure's order.", "The gradients are those of the magnetic state, whose order, uneven filling of the orbitals or slight distortion can give a site a gradient or an asymmetry that the structure's symmetry forbids. Where it makes a site's atoms differ, the largest is given. An NQR line leaves out the hyperfine field of that order, which would split it.", "The remaining notes are on the crystal's structure and ground state.", "Without a U, r²SCAN can turn an insulating oxide or halide with moments into a metal.", "r²SCAN can give a metal moments that are too large, or that the real one lacks, and can choose the wrong order."], "caution": "Some of these results are doubtful; see the notes after them.", "values": {"sites": {"Sr": {"Vzz_1e21_V_per_m2": 0.0}, "Zr": {"Vzz_1e21_V_per_m2": 5.44, "asymmetry": 0.0, "isotope": "91Zr", "quadrupole_coupling_size_MHz": 23.1, "highest_NQR_line_MHz": 6.94}, "Nb": {"Vzz_1e21_V_per_m2": -4.21, "asymmetry": 0.0, "Vzz_axis": "along c (towards a neighbouring O)", "isotope": "93Nb", "quadrupole_coupling_size_MHz": 32.5, "highest_NQR_line_MHz": 5.42}, "O1": {"Vzz_1e21_V_per_m2": -0.4, "asymmetry": 0.19, "isotope": "17O", "quadrupole_coupling_size_MHz": 0.249, "highest_NQR_line_MHz": 0.074}, "O2": {"Vzz_1e21_V_per_m2": -3.14, "asymmetry": 0.33, "isotope": "17O", "quadrupole_coupling_size_MHz": 1.94, "highest_NQR_line_MHz": 0.572}, "O3": {"Vzz_1e21_V_per_m2": -1.15, "asymmetry": 0.0, "isotope": "17O", "quadrupole_coupling_size_MHz": 0.711, "highest_NQR_line_MHz": 0.213}}}, "structure": {"cell": {"a": 4.092, "c": 8.201}, "sites": [["Sr", "2g", 0, 0, 0.2533], ["Zr", "1c", 0.5, 0.5, 0], ["Nb", "1d", 0.5, 0.5, 0.5], ["O", "2e", 0, 0.5, 0.5], ["O", "2f", 0, 0.5, 0], ["O", "2h", 0.5, 0.5, 0.2546]], "relaxed_in": "r²SCAN", "starting_structure": "a calculated one from the Alexandria database"}, "ground_state": {"method": "r²SCAN", "program": "dft", "energy_above_hull_meV_per_atom": 47, "magnetic_order": "antiferromagnetic"}, "notes_on_the_results": {"notes": ["By Löwdin's projections, Nb's d orbitals hold 3.33 electrons, and dxy + dx²−y² − (dxz + dyz)/2 − dz² is +0.04, with z along the axis of Vzz. These counts move charge from anions to cations, so they compare only between sites with like neighbours, and to about 0.03 electron. A positive imbalance makes Vzz more positive, but uneven p orbitals, which aren't counted, often outweigh it.", "At Sr, Vzz is under 0.005 in size, and is counted as zero.", "At Zr, O1, O2 and O3, a coarser mesh of k-points may change the gradient by up to a quarter, or by 0.04 × 10²¹ V/m² where it is small."]}, "run_times": {"this_property": ["r²SCAN single point with electric field gradients, 2 runs (20 atoms, spin-polarised): 20 s (324 k-points) and 44 s (676 k-points) on 16 vCPUs (Intel Xeon).", "r²SCAN single point (20 atoms, 324 k-points, spin-polarised): 19 s on 16 vCPUs (Intel Xeon).", "Together these used 22 vCPU-minutes."]}}